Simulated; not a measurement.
{"formula": "Ag2ZnIn2", "space_group": "C2/c", "property": "plasma frequency and Fermi velocity", "method": {"name": "r²SCAN", "program": "Our DFT code and BoltzTraP2 26.3.1", "known_error": "In our tests on 28 metals, its plasma frequencies missed the measured ones by 13% in the median and were mostly too high, most of all in the magnets Fe and FeSn, at 1.7 and 2.6 times the measured."}, "notes": ["BoltzTraP2 interpolated the bands from 5891 irreducible k-points. The sums over the Fermi surface are at 300 K, without spin–orbit coupling. The plasma frequency is Drude's, unscreened. All electrons are taken to have one mean free path λ, which isn't calculated. Correlations that make electrons heavier are left out."], "caution": "The crystal's structure or ground state is in some doubt; see the notes after the results.", "structure": {"cell": {"a": 9.884, "b": 5.572, "c": 7.391, "beta": 104.32}, "sites": [["Ag", "8f", 0.1198, 0.1273, 0.4729], ["Zn", "4e", 0, 0.7543, 0.25], ["In", "8f", 0.1582, 0.3716, 0.1382]], "relaxed_in": "r²SCAN", "starting_structure": "a calculated one from the Alexandria database"}, "values": {"plasma_frequency_eV": 7.02, "rms_fermi_velocity_1e5_m_per_s": 11.1, "resistivity_times_mean_free_path_1e-16_ohm_m2": 11.7, "lowest_plasma_frequency_eV": 6.66, "highest_plasma_frequency_eV": 7.7, "resistivity_times_mean_free_path_along_best_axis_1e-16_ohm_m2": 9.88, "resistivity_times_mean_free_path_along_worst_axis_1e-16_ohm_m2": 13.2}, "ground_state": {"method": "r²SCAN", "program": "our DFT code", "energy_above_hull_meV_per_atom": 75, "magnetic_order": "none"}, "repeats": [{"of": "a sum over the Fermi surface", "report": ["Fermi surface at 300 K, on the structure that our DFT code relaxed, by BoltzTraP2 on VASP's bands in r²SCAN without spin–orbit coupling.", "The plasma frequency is 7.69 eV at 12° from the normal to the bc plane and 6.65 across that direction, with a root mean square of 7.02. The root-mean-square velocity is 11.1 × 10⁵ m/s. On its own k-mesh and at 300 K, this sum has 0.30 states per eV and atom at the Fermi level.", "With one mean free path for all electrons, the resistivity times that path is 9.88 × 10⁻¹⁶ Ω m² at 13° from the normal to the bc plane, 12.7 along b and 13.2 at 13° from c, with a harmonic mean of 11.7.", "Each run chooses its own uniform k-mesh, which here has 22,932 points, so part of any difference from another run may be the mesh's."], "run_times": {"this_calculation": ["BoltzTraP2, band interpolation and Boltzmann transport, 4 runs (10 atoms, 6 bands): from 13 s (113 irreducible k-points) to 27 s (2,108 irreducible k-points) on 4 vCPUs (Intel Xeon), summing to 75 s.", "BoltzTraP2, band interpolation and Boltzmann transport (10 atoms, 6 bands, 5,891 irreducible k-points): 1.7 min on 32 vCPUs (AMD EPYC)."]}}], "notes_on_the_results": {"notes": ["The plasma frequency is 7.70 eV at 12° from the normal to the bc plane and 6.66 across that direction, with a root mean square of 7.02. On their own k-mesh, these sums have 0.30 states per eV and atom at the Fermi level.", "The resistivity times λ is 9.88 × 10⁻¹⁶ Ω m² at 13° from the normal to the bc plane, 12.7 along b and 13.2 at 13° from c, with a harmonic mean of 11.7.", "The remaining notes are on the crystal's structure and ground state.", "Started from a learned potential's guess instead, DFT relaxes the crystal into another form, with space group C2/c and 19.82 Å³ per atom, which is 8 meV per atom lower, and which the energy above the hull doesn't count."]}, "run_times": {"this_property": ["Our DFT code, r²SCAN single point with band energies, 14 runs (10 atoms, 245 k-points): from 12 s (bands at 113 k-points) to 40 s (bands at 1,178 k-points) on 16 vCPUs, summing to 6.1 min.", "BoltzTraP2, band interpolation and Boltzmann transport, 4 runs (10 atoms, 7 bands): from 15 s (846 irreducible k-points) to 27 s (2,108 irreducible k-points) on 4 vCPUs (Intel Xeon), summing to 77 s.", "BoltzTraP2, band interpolation and Boltzmann transport (10 atoms, 7 bands, 5,891 irreducible k-points): 92 s on 32 vCPUs (AMD EPYC).", "Together these used 2.5 vCPU-hours."]}}